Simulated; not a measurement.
{"formula": "Sr2RhH5", "space_group": "I4mm", "property": "refractive index and optical absorption", "method": {"name": "r²SCAN by independent particles, moved to HSE06's gap, without excitons, local fields, phonons or spin–orbit coupling", "program": "dft", "known_error": "In our tests on 54 crystals with direct gaps over 1.2 eV, it missed the refractive index measured below the gap by 3% on average, while Abbe numbers were about a quarter too high, and absorption near the edge was often only half the measured."}, "notes": ["The onsets share the error of HSE06's gap. In our tests on 13 compounds of Ru, Rh or Os without moments, to which it gave under 2.3 eV, HSE06's gap was always wider than the measured one, by 0.35 eV on average.", "Coordinates of k are in the reciprocal axes of the conventional cell."], "caution": "Some of these results are doubtful; see the notes after them.", "structure": {"cell": {"a": 5.332, "c": 7.748}, "sites": [["Sr", "4b", 0, 0.5, 0], ["Rh", "2a", 0, 0, 0.2418], ["H", "2a", 0, 0, 0.0095], ["H", "8c", 0.2216, 0.2216, 0.2552]], "relaxed_in": "r²SCAN", "starting_structure": "a calculated one from the Materials Project"}, "values": {"refractive_index_at_long_wavelengths": 2.51, "electronic_permittivity": 6.28, "refractive_index_at_589_nm": 2.05, "refractive_index_at_589_nm_by_polarisation": {"across c": 1.92, "along c": 2.28}, "birefringence_at_long_wavelengths": 0.384, "birefringence_at_589_nm": 0.363, "abbe_number": null, "onset_of_direct_absorption_at_1_per_μm_eV": 1.29, "onset_above_band_gap_eV": 0.17, "onset_of_direct_absorption_at_10_per_μm_eV": 1.42, "direct_absorption_at_589_nm_per_μm": 13, "efficiency_of_an_ideal_solar_cell_0.5_μm_thick_by_direct_absorption_percent": 27.2}, "ground_state": {"method": "r²SCAN", "program": "dft", "energy_above_hull_meV_per_atom": 0, "magnetic_order": "none"}, "notes_on_the_results": {"notes": ["Every transition is moved up by 0.46 eV, which makes the least direct gap 1.29 eV, as in HSE06. The band gap in HSE06 is 1.12 eV, and without phonons nothing is absorbed between the two.", "The transition across r²SCAN's least direct gap, at the zone-boundary point k = (0.5, 0.5, 0), is weak: its Kane energy 2|p|²/m is 0.49 eV, as a mean over polarisations (0.00 across c and 1.5 along c). No transition at that point up to 3.0 eV higher has a mean Kane energy of 1 eV.", "The polarisations' onsets lie close together: their spread, from where one reaches 1 per μm to where all do, is 0.02 eV.", "Up to 8 eV, the mean ε₂, smoothed by 0.1 eV, has 5 peaks, of which the lowest in energy and the most prominent are 5.5 at 1.7 eV, 3.6 at 2.7 eV, 5.0 at 3.4 eV and 6.8 at 5.9 eV.", "Light of 589 nm lies above the direct gap, so the index there is the real part of a complex one, which we haven't tested and which can change fast with the wavelength. The mean index rises by 0.4037 from 656 to 486 nm, for an Abbe number of 2.6, which doesn't count, since the crystal absorbs at or near those wavelengths.", "Sunlight (AM1.5G) offers 43.8 mA/cm² above the band gap of 1.12 eV, of which a film 500 nm thick on a mirror, with no reflection at its front, absorbs 36.0 by direct transitions. With only the radiative loss of a perfect absorber with that gap, a film's efficiency would be 27.2%.", "The remaining notes are on the crystal's structure and ground state.", "At its size, the gap in r²SCAN is typically 20 to 40% too narrow, by our tests, and can be under half the real one."]}, "run_times": {"this_property": ["HSE06 single point with band energies (8 atoms, 5×5×5 k-mesh, bands at 5 k-points): 7 s on 16 vCPUs (Intel Xeon 6975P-C).", "HSE06 single point (8 atoms, 5×5×5 k-mesh): 11 s on 16 vCPUs (Intel Xeon).", "r²SCAN single point with independent-particle optics (8 atoms, 7×7×7 k-mesh, 61 bands, k·p interpolation between the k-points): 25 s on 4 vCPUs (Intel Xeon).", "r²SCAN single point with independent-particle optics (8 atoms, 7×7×7 k-mesh, 1 k-point for the optics, 26 empty bands): 16 s on 4 vCPUs (Intel Xeon).", "Together these used 7.5 vCPU-minutes."]}}